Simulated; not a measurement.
{"formula": "WMo3Te2Se2S4", "space_group": "P3m1", "property": "lattice thermal conductivity", "of": {"temperature_K": 600}, "method": {"name": "the phonons' Boltzmann equation with three-phonon, four-phonon and isotope scattering but none by electrons, and wave-like tunnelling between branches, on forces from r²SCAN+rVV10", "program": "The DFT code, phono3py 4.13 and FourPhonon 1.3, with our own scripts for the force constants", "known_error": "In our test of r²SCAN+rVV10 near 300 K on 14 crystals of layers or chains, and none of molecules, it was typically a factor of 1.4 from the measured value, and mostly too high. None of those was a metal or a magnet, or held hydrogen."}, "notes": ["W and Mo are ordered here on sites with like surroundings, over which a real sample may mix them at random. The conductivity is the ordered model's. Scattering by disorder is left out, so the disordered alloy's may be several times lower, above all where it mixes unlike masses.", "The conductivity is a mean over directions, for the perfect lattice as it is at 0 K, whether or not that survives to this temperature.", "The force constants were fitted to the forces in 118 randomly displaced supercells, without the long-range forces of Born charges, which need a gap.", "Across weak bonds the value is the least sure: in three layered crystals, other random supercells moved it by 11 to 24%, and the ratio of the best direction to the worst by up to 37%.", "The strongest bonds set the cubic forces' share, which says little of a loosely held atom.", "The carriers' medians are weighted by the heat that each mode carries, and that of the free path needn't be the product of the other two. These medians follow whichever modes still carry the heat, so more scattering can raise them.", "The carriers' speed along a direction is only its part that way, and the figures that name no direction are of the mean.", "Branches are counted from the lowest at each wavevector.", "The phonons' mesh has 675 wavevectors, and a listed mode's share of the heat is that of all its equivalent wavevectors together. The modes nearest Γ also stand for the longer waves that the mesh misses, so their shares, and those of the lowest frequencies, depend on the mesh.", "The grains' walls are taken to scatter every phonon. The values by axis within one grain include tunnelling.", "An element's sites are numbered in the order in which the structure lists them.", "The heat capacity and the diffusivity too are the vibrations' alone.", "The supercells' electrons are smeared by 0.2 eV, which weakens any anomaly that comes from the Fermi surface.", "Wavevectors q are in the reciprocal axes of the conventional cell.", "The values leave out spin–orbit coupling."], "caution": "Some of these results are doubtful; see the notes after them.", "structure": {"cell": {"a": 3.286, "c": 26.172}, "sites": [["W", "1a", 0, 0, 0], ["Mo", "1a", 0, 0, 0.4852], ["Mo", "1b", "1/3", "2/3", 0.243], ["Mo", "1b", "1/3", "2/3", 0.7419], ["Te", "1a", 0, 0, 0.6694], ["Te", "1a", 0, 0, 0.8145], ["Se", "1a", 0, 0, 0.1795], ["Se", "1a", 0, 0, 0.3066], ["S", "1b", "1/3", "2/3", 0.0583], ["S", "1b", "1/3", "2/3", 0.4271], ["S", "1b", "1/3", "2/3", 0.5433], ["S", "1b", "1/3", "2/3", 0.9417]], "relaxed_in": "r²SCAN+rVV10", "starting_structure": "a calculated one from the Alexandria database"}, "values": {"conductivity_W_per_m_K": 20, "conductivity_by_axis_W_per_m_K": {"a": 29, "b": 29, "c": 0.46}, "isotopically_pure_conductivity_W_per_m_K": 21, "conductivity_in_100_nm_grains_W_per_m_K": 11, "conductivity_by_axis_within_one_100_nm_grain_W_per_m_K": {"a": 17, "b": 17, "c": 0.22}, "frequency_below_which_heat_is_carried_in_100_nm_grains_cm-1": {"50%": 98, "90%": 150}, "percent_of_heat_by_the_lowest_three_branches_in_100_nm_grains": 18, "lattice_thermal_diffusivity_mm2_per_s": 9.9, "isochoric_heat_capacity_MJ_per_m3_K": 1.97, "heat_carriers": {"median_free_path_nm": 75, "median_speed_km_per_s": 2.8, "median_lifetime_ps": 18, "percent_of_heat_capacity_that_carries_half_the_heat": 4.5}, "heat_carriers_along_the_best_direction": {"median_speed_km_per_s": 2.4, "median_lifetime_ps": 18, "percent_of_heat_capacity_that_carries_half_the_heat": 2.6}, "heat_carriers_along_the_worst_direction": {"median_speed_km_per_s": 1.4, "median_lifetime_ps": 54, "percent_of_heat_capacity_that_carries_half_the_heat": 0.03}, "frequency_below_which_heat_is_carried_cm-1": {"50%": 88, "90%": 141}, "percent_of_heat_by_frequency_cm-1": {"0 to 40": 13, "40 to 60": 15, "60 to 80": 15, "80 to 100": 18, "100 to 120": 15, "120 to 140": 15, "140 to 160": 6, "over 160": 4}, "percent_of_heat_by_branch": {"1": 5, "2": 6, "3": 6, "4": 7, "5": 9, "6": 7, "7 to 36": 59}, "modes_that_carry_the_most_heat": [{"branch": 8, "at": "q = (1/15, 0, 0)", "equivalent_wavevectors": 6, "frequency_cm-1": 40, "speed_km_per_s": 4.4, "lifetime_ps": 40, "percent_of_heat": 1.4}, {"branch": 10, "at": "q = (2/15, 1/15, 0)", "equivalent_wavevectors": 12, "frequency_cm-1": 99, "speed_km_per_s": 3.7, "lifetime_ps": 36, "percent_of_heat": 1.1}, {"branch": 10, "at": "q = (1/15, 2/15, 1/3)", "equivalent_wavevectors": 12, "frequency_cm-1": 99, "speed_km_per_s": 3.7, "lifetime_ps": 35, "percent_of_heat": 1.1}, {"branch": 10, "at": "q = (2/15, 1/15, 1/3)", "equivalent_wavevectors": 12, "frequency_cm-1": 99, "speed_km_per_s": 3.7, "lifetime_ps": 33, "percent_of_heat": 1.1}, {"branch": 12, "at": "q = (1/15, 1/15, 1/3)", "equivalent_wavevectors": 12, "frequency_cm-1": 83, "speed_km_per_s": 5.3, "lifetime_ps": 17, "percent_of_heat": 1.0}, {"branch": 9, "at": "q = (1/15, 0, 1/3)", "equivalent_wavevectors": 6, "frequency_cm-1": 43, "speed_km_per_s": 4.3, "lifetime_ps": 53, "percent_of_heat": 1.0}, {"branch": 8, "at": "q = (1/15, 0, 1/3)", "equivalent_wavevectors": 6, "frequency_cm-1": 40, "speed_km_per_s": 3.9, "lifetime_ps": 38, "percent_of_heat": 0.9}, {"branch": 8, "at": "q = (0, 1/15, 1/3)", "equivalent_wavevectors": 6, "frequency_cm-1": 40, "speed_km_per_s": 3.9, "lifetime_ps": 38, "percent_of_heat": 0.9}], "heat_capacity_weighted_anharmonic_linewidth_percent_of_frequency": 0.67, "cubic_forces_at_classical_thermal_displacements_percent_of_harmonic": 17, "four_phonon_percent_of_heat_carrying_phonons_scattering": 6, "tunnelling_percent_of_conductivity": 0}, "ground_state": {"method": "r²SCAN+rVV10", "program": "dft", "energy_above_hull_meV_per_atom": 58, "magnetic_order": "none"}, "notes_on_the_results": {"notes": ["In r²SCAN+rVV10 the crystal has no gap, or one of under 0.1 eV. Heat that electrons carry, which is most of a good metal's, is left out, and so is their scattering of phonons. In our test, InAs, InSb and black phosphorus, whose calculated gaps are under 0.1 eV, came within 13% of their measured conductivities. Cu, TiC and θ-TaN came within 15% of the lattice's part in published calculations that have that scattering, but W was 4 times as high. Al was about 2 to 3.5 times as high as published even without it. TiN, HfN, TaC and NbC, which were checked for their high values, were 4 to 9 times as high as published lattice parts.", "The conductivity would be 9% higher without four-phonon scattering, and 21% lower in the relaxation-time approximation.", "Our own correction for the longest sound waves, which phono3py's mesh samples poorly, gives 3% of the conductivity.", "By the fitted force constants, the lowest optical mode at Γ is 16 cm⁻¹, moving the atoms mostly perpendicular to c, with 35% of its kinetic energy on Te (18% on Te1 and 17% on Te2), 32% on Mo (19% on Mo2 and 13% on Mo3) and 32% on Se (16% on Se1 and 16% on Se2); and the lowest mode of the waves that double the cell, at A, is 9 cm⁻¹, moving the atoms mostly perpendicular to c, with 42% of its kinetic energy on Te (21% on Te2 and 21% on Te1), 24% on W, 21% on Mo (16% on Mo3) and 11% on S. Under 40 cm⁻¹ the fit can be off by tens of cm⁻¹, and can hide a weak instability. A mode can be low because its atoms are heavy, so these shares needn't show which atom is held most loosely.", "In its harmonic spectrum, by frozen waves, a mode at Γ or on the zone's boundary is too soft, beside the calculation's noise, to be sure of its frequency or that it's real.", "The remaining notes are on the crystal's structure and ground state.", "The ground state's bands, in r²SCAN+rVV10, touch or overlap only slightly, and that functional can close a real gap."]}, "run_times": {"this_property": ["Drawing of randomly displaced supercells: 2 s on 4 vCPUs (AMD EPYC).", "r²SCAN+rVV10 single point, 122 runs: from 14 s (36 atoms, 25 k-points) to 89 s (60 atoms, 48 k-points) on 16 vCPUs, summing to 56 min.", "phono3py and FourPhonon, phonon Boltzmann transport with three-phonon scattering and randomly sampled four-phonon processes, after a fit of force constants to given forces (12 atoms, 675 three-phonon q-points): 5.4 min on 16 vCPUs (AMD EPYC).", "Together these used 16 vCPU-hours."]}}